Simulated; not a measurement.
{"formula": "LaCoAl4", "space_group": "Pmma", "property": "Seebeck coefficient against doping and temperature", "of": {"carriers": "holes"}, "method": {"name": "Boltzmann equation at a constant relaxation time, on r²SCAN's bands with spin–orbit coupling", "program": "The DFT code and BoltzTraP2 26.3.1", "known_error": "In our tests on six undoped semimetals at 300 K, it had the wrong sign in four, and missed the measured coefficients by 9 to 177 μV/K. In later tests with the DFT code on ScAs and WSi₂, whose bands overlap by over 1 eV, it had the right signs, and missed their small coefficients by up to 7 μV/K. Our only test on a doped crystal whose bands overlap by over 0.1 eV in r²SCAN was Cu₃SbSe₄, which is really a semiconductor, and there it missed measured coefficients by up to 340 μV/K."}, "notes": ["Each mass is that of one parabolic band with as many holes and the same conductivity or Seebeck coefficient. Those are of the holes alone, and count the undoped crystal's own among them.", "The values without an axis are for grains of all orientations side by side.", "While one sign of carrier conducts, the coefficient depends on how the relaxation time changes with energy, and not on its length. The second set of values has scattering in proportion to the density of states, which in doped crystals missed measurements by more, nearly always falling short, and sometimes had the wrong sign. Among undoped semimetals it had the measured sign in CoSi, NbP, NbAs, TaAs and ScAs, but on r²SCAN's bands not in Fe₂VAl.", "Doping only moves the Fermi level in the static crystal's bands, which is crude at 10²¹ per cm³. Phonon drag and polarons are left out, and whether the crystal can be so doped or so heated isn't calculated."], "caution": "Some of these results are doubtful; see the notes after them.", "values": {"net_doping_per_cm3": [1e+18, 1e+19, 1e+20, 1e+21], "seebeck_coefficient_microvolt_per_K": {"300 K": [-5, -5, -1, 15], "600 K": [-9, -9, -6, 21], "900 K": [-8, -8, -5, 22]}, "seebeck_coefficient_with_scattering_by_density_of_states_microvolt_per_K": {"300 K": [31, 31, 32, 41], "600 K": [62, 62, 62, 49], "900 K": [69, 69, 68, 48]}, "seebeck_coefficient_by_axis_microvolt_per_K": {"a": {"300 K": [-8, -7, -3, 12], "600 K": [-22, -22, -18, 14], "900 K": [-27, -27, -24, 9]}, "b": {"300 K": [3, 3, 8, 21], "600 K": [2, 2, 7, 33], "900 K": [4, 4, 8, 37]}, "c": {"300 K": [-9, -8, -7, 12], "600 K": [-6, -6, -4, 16], "900 K": [-1, -1, 1, 19]}}, "conductivity_over_relaxation_time_1e18_per_ohm_m_s": {"300 K": [59, 59, 59, 70], "600 K": [67, 67, 67, 73], "900 K": [75, 75, 75, 79]}, "conductivity_over_relaxation_time_by_axis_1e18_per_ohm_m_s": {"a": {"300 K": [57, 57, 57, 67], "600 K": [67, 67, 66, 69], "900 K": [75, 75, 75, 75]}, "b": {"300 K": [46, 47, 47, 65], "600 K": [56, 56, 56, 68], "900 K": [66, 66, 66, 75]}, "c": {"300 K": [74, 73, 73, 79], "600 K": [78, 78, 78, 82], "900 K": [83, 83, 83, 88]}}, "undoped_seebeck_coefficient_microvolt_per_K": {"300 K": -5, "600 K": -9, "900 K": -8}, "undoped_seebeck_coefficient_with_scattering_by_density_of_states_microvolt_per_K": {"300 K": 31, "600 K": 62, "900 K": 69}, "undoped_seebeck_coefficient_by_axis_microvolt_per_K": {"a": {"300 K": -8, "600 K": -22, "900 K": -27}, "b": {"300 K": 3, "600 K": 2, "900 K": 4}, "c": {"300 K": -9, "600 K": -6, "900 K": -1}}, "undoped_conductivity_over_relaxation_time_1e18_per_ohm_m_s": {"300 K": 59, "600 K": 67, "900 K": 75}, "undoped_conductivity_over_relaxation_time_by_axis_1e18_per_ohm_m_s": {"a": {"300 K": 57, "600 K": 67, "900 K": 75}, "b": {"300 K": 46, "600 K": 56, "900 K": 66}, "c": {"300 K": 74, "600 K": 78, "900 K": 83}}, "undoped_carriers_of_each_sign_per_cm3": {"300 K": 5.6e+20, "600 K": 6.8e+20, "900 K": 8.4e+20}, "fermi_level_below_the_valence_band_top_eV": {"300 K": [0.53, 0.53, 0.54, 0.64], "600 K": [0.54, 0.54, 0.55, 0.65], "900 K": [0.57, 0.57, 0.58, 0.67]}, "conductivity_mass_in_electron_masses": {"300 K": [0.37, 0.37, 0.38, 0.48], "600 K": [0.41, 0.41, 0.42, 0.49], "900 K": [0.46, 0.46, 0.46, 0.52]}, "seebeck_mass_in_electron_masses": {"300 K": [0.69, 0.69, 0.71, 0.78], "600 K": [0.71, 0.71, 0.72, 0.75], "900 K": [0.72, 0.72, 0.73, 0.75]}, "highest_power_factor_over_relaxation_time_1e10_W_per_m_K2_s": {"300 K": 1.5, "600 K": 3.1, "900 K": 3.7}, "doping_at_that_power_factor_per_cm3": {"300 K": 9e+20, "600 K": 1e+21, "900 K": 1e+21}, "seebeck_coefficient_at_that_power_factor_microvolt_per_K": {"300 K": 15, "600 K": 21, "900 K": 22}, "overlap_of_these_bands_eV": 0.74}, "structure": {"cell": {"a": 7.663, "b": 4.037, "c": 7.017}, "sites": [["La", "2e", 0.25, 0, 0.3899], ["Co", "2e", 0.25, 0, 0.8208], ["Al", "2a", 0, 0, 0], ["Al", "2f", 0.25, 0.5, 0.0449], ["Al", "4j", 0.072, 0.5, 0.7142]], "relaxed_in": "r²SCAN", "starting_structure": "a measured one from the Crystallography Open Database"}, "ground_state": {"method": "r²SCAN", "program": "dft", "energy_above_hull_meV_per_atom": 0, "magnetic_order": "none"}, "notes_on_the_results": {"notes": ["The undoped crystal's own electrons and holes change the coefficient by 10 μV/K or more up to 10²⁰ per cm³ at 300 K, up to 10²¹ at 600 K and up to 10²¹ at 900 K, and the second set's often at heavier doping and lower temperature too. Those values, of which some even have their sign reversed, hang on the overlap, and on giving electrons and holes the same relaxation time. HSE06 gives these bands no gap.", "The bands have an overlap of 0.74 eV, against an overlap of 0.77 eV without spin–orbit coupling. A narrow gap or an overlap can change much with the method, and these results with it. r²SCAN puts empty f bands too low and filled ones too high, so these results would be unreliable if the narrow f bands of La lay near a band edge, which this calculation doesn't tell.", "Within 0.3 eV of their top, the valence bands have maxima at a point near k = (0.1, 0, 0) (2 valleys) and at a point near k = (0.19, 0.1, 0.02) (4 valleys, 0.25 eV lower). Here k is in the reciprocal axes of the conventional cell. Valleys with a barrier of under 15 meV between them count as one.", "BoltzTraP2 interpolated the bands from 759 k-points that symmetry leaves distinct, and misses further points in and around the overlap by about 7 meV.", "If the real crystal has a gap, even HSE06 may leave it too narrow or closed, since the structure was relaxed without one, which can move the bonds that set it.", "The undoped values hang on the overlap, and the coefficient above all on the assumption that electrons and holes have the same relaxation time. At 300, 600 and 900 K the two sets disagree even in its sign, so the bands alone don't settle it.", "The highest power factor is sought among the dopings of 10¹⁷ to 10²¹ per cm³ that give the coefficient the carriers' own sign, and leave the Fermi level within 0.5 eV of the overlap. At 600 and 900 K it is still rising at one of those limits. At 300, 600 and 900 K its coefficient is under 100 μV/K in size, so the carriers' own conduction of heat would leave a poor thermoelectric."]}, "run_times": {"this_property": ["r²SCAN+SOC single point with band energies, 4 runs (12 atoms, 250 k-points): from 26 s (bands at 40 k-points) to 60 s (bands at 240 k-points) on 16 vCPUs (AMD EPYC), summing to 3.1 min.", "BoltzTraP2, band interpolation and Boltzmann transport (12 atoms, 15 bands, 759 irreducible k-points): 17 s on 4 vCPUs (AMD EPYC).", "BoltzTraP2, band interpolation and search for valleys (12 atoms, 15 bands, 759 irreducible k-points): 13 s on 4 vCPUs (AMD EPYC).", "Together these used 52 vCPU-minutes."]}}